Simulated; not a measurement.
{"formula": "LiGaCr4Se8", "space_group": "F-43m", "property": "magnetocrystalline anisotropy and orbital moments", "method": {"name": "r²SCAN with spin–orbit coupling, by second variation with a local stand-in for r²SCAN's exchange–correlation kernel in the spins' response", "program": "dft", "known_error": "We haven't tested its orbital moments against measurements."}, "notes": ["The crystal and its order are cubic, so to second order in the coupling no direction is favoured. The fourth-order constant that is left isn't calculated.", "Orbital moments are means over a site's atoms, within atomic spheres, in second variation, and positive where parallel to the atom's spin.", "The finest k-mesh has 64 points, with 164 empty bands and a smearing of 0.05 eV.", "An element's sites are numbered as they come in the structure.", "The remaining notes are on the crystal's structure and ground state.", "r²SCAN can choose the wrong magnetic order, or give one to a crystal that really has none."], "caution": "The crystal's structure or ground state is in some doubt; see the notes after the results.", "structure": {"cell": {"a": 10.572}, "sites": [["Li", "4a", 0, 0, 0], ["Ga", "4c", 0.25, 0.25, 0.25], ["Cr", "16e", 0.6295, 0.6295, 0.6295], ["Se", "16e", 0.3839, 0.3839, 0.3839], ["Se", "16e", 0.8646, 0.8646, 0.8646]], "relaxed_in": "r²SCAN", "starting_structure": "a calculated one, made by putting other elements into a structure from the Materials Project or the Crystallography Open Database and relaxing it with the learned potential PET-OMat"}, "values": {"anisotropy_constant_MJ_per_m3": null, "spin_magnetisation_T": 0.47, "orbital_moments_μB": {"spins along a": {"Cr": -0.003, "Se2": 0.004}}}, "ground_state": {"method": "r²SCAN", "program": "dft", "energy_above_hull_meV_per_atom": 0, "magnetic_order": "ferromagnetic"}, "notes_on_the_results": {"notes": ["Spin–orbit coupling is added to the collinear state by second variation. In r²SCAN the spin moments within atomic spheres are Ga 0.03, Cr 2.91, Se1 −0.06, Se2 −0.12 μB. Without spin–orbit coupling, and on a rough k-mesh, the gap is about 0.3 eV.", "The remaining notes are on the crystal's structure and ground state.", "The gap depends on the magnetic order: on the k-points of the final runs in r²SCAN, an order with opposed spins at +2.0 meV per Cr has a gap about 0.6 eV wider than the given order's.", "Without a U, the gap in r²SCAN of a compound with moments on an open d shell can be several times too narrow."]}, "run_times": {"this_property": ["r²SCAN single point with force-theorem magnetic anisotropy (14 atoms, 4×4×4 k-mesh, spin-polarised): 2.6 min on 4 vCPUs (Intel Xeon)."]}}